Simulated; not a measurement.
{"formula": "CsTmCoS3", "space_group": "Cmcm", "property": "magnetic ordering temperature, exchange couplings and magnons", "method": {"name": "r²SCAN linear response, with a classical Monte Carlo", "program": "Our DFT code and UppASD 6.0.2"}, "notes": ["The spins are turned slightly, with all the electrons free to relax, and the energy is mapped on E = −Σ J e·e over pairs of unit vectors, so a positive J favours parallel spins.", "The Curie–Weiss temperature is much rougher than an ordering temperature, and can have the wrong sign where couplings compete.", "A coupling's neighbours are the number of such pairs that an atom of its first site has, on average.", "With the same couplings, quantum spins S would have mean-field and Curie–Weiss temperatures (S + 1)/S times as large as these classical ones.", "An element's sites are numbered as they come in the structure.", "The remaining notes are on the crystal's structure and ground state.", "Tm is calculated as trivalent, with its 4f electrons held in the core, so their moment and levels are left out. Its PAW file is pslibrary's, regenerated with an added f projector that was set by agreement with VASP.", "Tm's empty 4f level may really lie below the conduction band, and narrow the gap.", "Without a U, the gap in r²SCAN+rVV10 of a compound with moments on an open d shell can be several times too narrow.", "r²SCAN+rVV10 can choose the wrong magnetic order, or give one to a crystal that really has none."], "caution": "Some of these results are doubtful; see the notes after them.", "values": {"neel_temperature_without_4f_moments_K": 74, "mean_field_temperature_without_4f_moments_K": 167, "curie_weiss_temperature_without_4f_moments_K": -184, "model_keeps_the_order": true, "magnon_bandwidth_meV": 34, "fastest_magnon_speed_km_per_s": 20, "mean_spins_with_what_they_induce_μB": {"Co": 2.86}, "chief_couplings": [{"pair": "Co–Co", "distance_Å": 3.9, "neighbours": 2, "spins": "opposed", "J_meV": -14.6}, {"pair": "Co–Co", "distance_Å": 5.27, "neighbours": 2, "spins": "parallel", "J_meV": -1.6}, {"pair": "Co–Co", "distance_Å": 6.56, "neighbours": 4, "spins": "opposed", "J_meV": -4.0}, {"pair": "Co–Co", "distance_Å": 8.55, "neighbours": 4, "spins": "half opposed", "J_meV": -0.16}]}, "structure": {"cell": {"a": 3.904, "b": 15.266, "c": 10.306}, "sites": [["Cs", "4c", 0, 0.2615, 0.25], ["Tm", "4a", 0, 0, 0], ["Co", "4c", 0, 0.5359, 0.25], ["S", "4c", 0, 0.951, 0.25], ["S", "8f", 0, 0.3862, 0.562]], "relaxed_in": "r²SCAN+rVV10", "starting_structure": "a calculated one from the Materials Project"}, "ground_state": {"method": "r²SCAN+rVV10", "program": "our DFT code", "energy_above_hull_meV_per_atom": 0, "magnetic_order_without_4f_moments": "antiferromagnetic"}, "notes_on_the_results": {"notes": ["In this calculation it is an insulator. The moment on S2 (0.12 μB) counts as induced, and not as a spin. Induced moments are by Hirshfeld's partitioning. The 4f spins of Tm are left out, since those electrons are held in the core. So these results are for the other spins alone. In the real crystal the 4f spins couple to those, which can change the order, its temperature and its magnons, most where the other spins' own couplings are weak.", "All of one atom's couplings add up to: Co +43.1 meV. In such a sum each counts as positive where it favours this order. The model fades them out between 7 and 14 Å, and each sum is of the faded ones, though the chief couplings are given whole. In the model, parallel spins lie 45 meV per spin above this order, with the structure held.", "This order isn't quite stable in the model, but cooling it in UppASD finds nothing that is lower by a thousandth of its energy.", "In one direction its order has next to no stiffness, since its layers or chains are hardly coupled or since couplings cancel, and a lone layer or chain of such spins never quite orders. So the Monte Carlo's figure is only an estimate: the temperature at which the order spreads across the finite sample that was simulated, or across one of its layers. Whether and where the real crystal orders would depend on its anisotropy and on quantum fluctuations, which are left out.", "The magnons are from linear spin-wave theory without anisotropy. The long waves' speed in the slowest direction couldn't be settled.", "The response is on a k-mesh of 45 points, with a smearing of 0.05 eV."]}, "run_times": {"this_property": ["Our DFT code, r²SCAN single point (24 atoms, 36 k-points, spin-polarised, light settings): 20 s on 16 vCPUs (AMD EPYC).", "Our DFT code, r²SCAN single point with exchange couplings (24 atoms, 45 k-points, spin-polarised): 4.4 min on 16 vCPUs (Intel Xeon).", "UppASD, classical Heisenberg Monte Carlo temperature scan with the model's ground state and spin waves (4 spins and 140 couplings per cell, supercells of some thousands of spins): 4.2 min on 2 vCPUs (AMD EPYC).", "Together these used 84 vCPU-minutes."]}}